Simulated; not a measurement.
{"series": "dissociative adsorption, as the crystal changes (reaction: In(CH₃)₃(g) → In(CH₃)₂* + CH₃*; face: (111)-2×2 with adatoms; cover of the other sites: none; site: an adatom and the nearest rest atom)", "what_changes": "the crystal", "about": "These values are gathered from the members' own records, and the series may have further members that aren't given here. A pair of members is compared in the methods that have both. The methods disagree on it if two put it in opposite orders, each by more than any stated margin, and it's otherwise too close to tell if one is within that margin. Signs are counted likewise. A percentage is null where the mean size is within the margin. Agreement between methods doesn't show that they're right.", "quantities": [{"quantity": "the barrier from the lowest earlier minimum on the surface to the saddle, in eV", "methods_and_checks": ["Plane-wave PAW DFT on slabs in the DFT code, with no zero-point terms. A learned potential proposed the structures, r²SCAN+rVV10 converged them, and any other method is a single point on those. This sort of step missed our check against measurements. Against 3 measured activation energies of hydrides' and HCl's sticking on Si(001) and Ge(001), with zero-point terms added and the lowest of our mechanisms for each, r²SCAN+rVV10 was off by 0.33 eV on average (98% of their mean size), and too low in each. On the same structures the error was 0.26 eV (77%) in HSE06-D3(BJ), 0.21 eV (62%) in rev-vdW-DF2, 0.19 eV (57%) in RPBE. An apparent activation energy of sticking is only a rough measure of the saddle's energy from the gas. RPBE has no dispersion term, so can put a state that dispersion binds, as it does a large adsorbed molecule, far too high. The methods' agreement is therefore also counted without it."], "members": [{"member": "Ge, at an adatom and the nearest rest atom (bare Ge and bare Ge)", "r²SCAN+rVV10": 0.15, "HSE06-D3(BJ)": 0.16, "rev-vdW-DF2": 0.19, "RPBE": 0.23}, {"member": "Si, at an adatom and the nearest rest atom (bare Si and bare Si)", "r²SCAN+rVV10": 0.04, "HSE06-D3(BJ)": 0.04, "rev-vdW-DF2": 0.06, "RPBE": 0.04}], "agreement": {"margin": 0.03, "all methods but RPBE": {"on_each_member's_sign": {"agree": 2, "disagree": 0}, "on_each_pair's_order": {"agree": 1, "disagree": 0}}, "all methods": {"on_each_member's_sign": {"agree": 2, "disagree": 0}, "on_each_pair's_order": {"agree": 1, "disagree": 0}}, "HSE06-D3(BJ) against r²SCAN+rVV10": {"on_each_member's_sign": {"agree": 2, "disagree": 0}, "on_each_pair's_order": {"agree": 1, "disagree": 0}, "mean_difference": 0.005, "mean_absolute_difference_as_percent_of_the_mean_size": 5.3, "mean_absolute_difference_in_changes_between_members_as_percent_of_their_mean_size": 9.1}, "rev-vdW-DF2 against r²SCAN+rVV10": {"on_each_member's_sign": {"agree": 2, "disagree": 0}, "on_each_pair's_order": {"agree": 1, "disagree": 0}, "mean_difference": 0.03, "mean_absolute_difference_as_percent_of_the_mean_size": 31.6, "mean_absolute_difference_in_changes_between_members_as_percent_of_their_mean_size": 18.2}, "RPBE against r²SCAN+rVV10": {"on_each_member's_sign": {"agree": 2, "disagree": 0}, "on_each_pair's_order": {"agree": 1, "disagree": 0}, "mean_difference": 0.04, "mean_absolute_difference_as_percent_of_the_mean_size": 42.1, "mean_absolute_difference_in_changes_between_members_as_percent_of_their_mean_size": 72.7}}}, {"quantity": "the largest rise on the whole way from the reactants to the products, any desorption included, in eV", "methods_and_checks": ["Plane-wave PAW DFT on slabs in the DFT code, with no zero-point terms. A learned potential proposed the structures, r²SCAN+rVV10 converged them, and any other method is a single point on those. This sort of step missed our check against measurements. Against 3 measured activation energies of hydrides' and HCl's sticking on Si(001) and Ge(001), with zero-point terms added and the lowest of our mechanisms for each, r²SCAN+rVV10 was off by 0.33 eV on average (98% of their mean size), and too low in each. On the same structures the error was 0.26 eV (77%) in HSE06-D3(BJ), 0.21 eV (62%) in rev-vdW-DF2, 0.19 eV (57%) in RPBE. An apparent activation energy of sticking is only a rough measure of the saddle's energy from the gas. RPBE has no dispersion term, so can put a state that dispersion binds, as it does a large adsorbed molecule, far too high. The methods' agreement is therefore also counted without it."], "members": [{"member": "Ge, at an adatom and the nearest rest atom (bare Ge and bare Ge)", "r²SCAN+rVV10": 0.15, "HSE06-D3(BJ)": 0.16, "rev-vdW-DF2": 0.19, "RPBE": 0.23}, {"member": "Si, at an adatom and the nearest rest atom (bare Si and bare Si)", "r²SCAN+rVV10": 0.04, "HSE06-D3(BJ)": 0.04, "rev-vdW-DF2": 0.06, "RPBE": 0.04}], "agreement": {"margin": 0.03, "all methods but RPBE": {"on_each_member's_sign": {"agree": 2, "disagree": 0}, "on_each_pair's_order": {"agree": 1, "disagree": 0}}, "all methods": {"on_each_member's_sign": {"agree": 2, "disagree": 0}, "on_each_pair's_order": {"agree": 1, "disagree": 0}}, "HSE06-D3(BJ) against r²SCAN+rVV10": {"on_each_member's_sign": {"agree": 2, "disagree": 0}, "on_each_pair's_order": {"agree": 1, "disagree": 0}, "mean_difference": 0.005, "mean_absolute_difference_as_percent_of_the_mean_size": 5.3, "mean_absolute_difference_in_changes_between_members_as_percent_of_their_mean_size": 9.1}, "rev-vdW-DF2 against r²SCAN+rVV10": {"on_each_member's_sign": {"agree": 2, "disagree": 0}, "on_each_pair's_order": {"agree": 1, "disagree": 0}, "mean_difference": 0.03, "mean_absolute_difference_as_percent_of_the_mean_size": 31.6, "mean_absolute_difference_in_changes_between_members_as_percent_of_their_mean_size": 18.2}, "RPBE against r²SCAN+rVV10": {"on_each_member's_sign": {"agree": 2, "disagree": 0}, "on_each_pair's_order": {"agree": 1, "disagree": 0}, "mean_difference": 0.04, "mean_absolute_difference_as_percent_of_the_mean_size": 42.1, "mean_absolute_difference_in_changes_between_members_as_percent_of_their_mean_size": 72.7}}}, {"quantity": "the saddle's energy from the gas, in eV", "methods_and_checks": ["Plane-wave PAW DFT on slabs in the DFT code, with no zero-point terms. A learned potential proposed the structures, r²SCAN+rVV10 converged them, and any other method is a single point on those. This sort of step missed our check against measurements. Against 3 measured activation energies of hydrides' and HCl's sticking on Si(001) and Ge(001), with zero-point terms added and the lowest of our mechanisms for each, r²SCAN+rVV10 was off by 0.33 eV on average (98% of their mean size), and too low in each. On the same structures the error was 0.26 eV (77%) in HSE06-D3(BJ), 0.21 eV (62%) in rev-vdW-DF2, 0.19 eV (57%) in RPBE. An apparent activation energy of sticking is only a rough measure of the saddle's energy from the gas. RPBE has no dispersion term, so can put a state that dispersion binds, as it does a large adsorbed molecule, far too high. The methods' agreement is therefore also counted without it."], "members": [{"member": "Ge, at an adatom and the nearest rest atom (bare Ge and bare Ge)", "r²SCAN+rVV10": -0.8, "HSE06-D3(BJ)": -0.9, "rev-vdW-DF2": -0.57, "RPBE": 0.24}, {"member": "Si, at an adatom and the nearest rest atom (bare Si and bare Si)", "r²SCAN+rVV10": -1.12, "HSE06-D3(BJ)": -1.23, "rev-vdW-DF2": -0.99, "RPBE": -0.16}], "agreement": {"margin": 0.03, "all methods but RPBE": {"on_each_member's_sign": {"agree": 2, "disagree": 0}, "on_each_pair's_order": {"agree": 1, "disagree": 0}}, "all methods": {"on_each_member's_sign": {"agree": 1, "disagree": 1}, "on_each_pair's_order": {"agree": 1, "disagree": 0}}, "HSE06-D3(BJ) against r²SCAN+rVV10": {"on_each_member's_sign": {"agree": 2, "disagree": 0}, "on_each_pair's_order": {"agree": 1, "disagree": 0}, "mean_difference": -0.105, "mean_absolute_difference_as_percent_of_the_mean_size": 10.9, "mean_absolute_difference_in_changes_between_members_as_percent_of_their_mean_size": 3.1}, "rev-vdW-DF2 against r²SCAN+rVV10": {"on_each_member's_sign": {"agree": 2, "disagree": 0}, "on_each_pair's_order": {"agree": 1, "disagree": 0}, "mean_difference": 0.18, "mean_absolute_difference_as_percent_of_the_mean_size": 18.8, "mean_absolute_difference_in_changes_between_members_as_percent_of_their_mean_size": 31.2}, "RPBE against r²SCAN+rVV10": {"on_each_member's_sign": {"agree": 1, "disagree": 1}, "on_each_pair's_order": {"agree": 1, "disagree": 0}, "mean_difference": 1.0, "mean_absolute_difference_as_percent_of_the_mean_size": 104.2, "mean_absolute_difference_in_changes_between_members_as_percent_of_their_mean_size": 25.0}}}, {"quantity": "the adsorption energy, in eV", "methods_and_checks": ["Plane-wave PAW DFT on slabs in the DFT code, with no zero-point terms. A learned potential proposed the structures, r²SCAN+rVV10 converged them, and any other method is a single point on those. This sort of step missed our check against measurements. Against 3 measured activation energies of hydrides' and HCl's sticking on Si(001) and Ge(001), with zero-point terms added and the lowest of our mechanisms for each, r²SCAN+rVV10 was off by 0.33 eV on average (98% of their mean size), and too low in each. On the same structures the error was 0.26 eV (77%) in HSE06-D3(BJ), 0.21 eV (62%) in rev-vdW-DF2, 0.19 eV (57%) in RPBE. An apparent activation energy of sticking is only a rough measure of the saddle's energy from the gas. RPBE has no dispersion term, so can put a state that dispersion binds, as it does a large adsorbed molecule, far too high. The methods' agreement is therefore also counted without it."], "members": [{"member": "Ge, at an adatom and the nearest rest atom (bare Ge and bare Ge)", "r²SCAN+rVV10": -0.95, "HSE06-D3(BJ)": -1.07, "rev-vdW-DF2": -0.76, "RPBE": 0.01}, {"member": "Si, at an adatom and the nearest rest atom (bare Si and bare Si)", "r²SCAN+rVV10": -1.17, "HSE06-D3(BJ)": -1.27, "rev-vdW-DF2": -1.05, "RPBE": -0.2}], "agreement": {"margin": 0.03, "all methods but RPBE": {"on_each_member's_sign": {"agree": 2, "disagree": 0}, "on_each_pair's_order": {"agree": 1, "disagree": 0}}, "all methods": {"on_each_member's_sign": {"agree": 1, "disagree": 0, "too_close_to_tell": 1}, "on_each_pair's_order": {"agree": 1, "disagree": 0}}, "HSE06-D3(BJ) against r²SCAN+rVV10": {"on_each_member's_sign": {"agree": 2, "disagree": 0}, "on_each_pair's_order": {"agree": 1, "disagree": 0}, "mean_difference": -0.11, "mean_absolute_difference_as_percent_of_the_mean_size": 10.4, "mean_absolute_difference_in_changes_between_members_as_percent_of_their_mean_size": 9.1}, "rev-vdW-DF2 against r²SCAN+rVV10": {"on_each_member's_sign": {"agree": 2, "disagree": 0}, "on_each_pair's_order": {"agree": 1, "disagree": 0}, "mean_difference": 0.155, "mean_absolute_difference_as_percent_of_the_mean_size": 14.6, "mean_absolute_difference_in_changes_between_members_as_percent_of_their_mean_size": 31.8}, "RPBE against r²SCAN+rVV10": {"on_each_member's_sign": {"agree": 1, "disagree": 0, "too_close_to_tell": 1}, "on_each_pair's_order": {"agree": 1, "disagree": 0}, "mean_difference": 0.965, "mean_absolute_difference_as_percent_of_the_mean_size": 91.0, "mean_absolute_difference_in_changes_between_members_as_percent_of_their_mean_size": 4.5}}}, {"quantity": "the reaction energy, in eV", "methods_and_checks": ["Plane-wave PAW DFT on slabs in the DFT code, with no zero-point terms. A learned potential proposed the structures, r²SCAN+rVV10 converged them, and any other method is a single point on those. This sort of step missed our check against measurements. Against 3 measured activation energies of hydrides' and HCl's sticking on Si(001) and Ge(001), with zero-point terms added and the lowest of our mechanisms for each, r²SCAN+rVV10 was off by 0.33 eV on average (98% of their mean size), and too low in each. On the same structures the error was 0.26 eV (77%) in HSE06-D3(BJ), 0.21 eV (62%) in rev-vdW-DF2, 0.19 eV (57%) in RPBE. An apparent activation energy of sticking is only a rough measure of the saddle's energy from the gas. RPBE has no dispersion term, so can put a state that dispersion binds, as it does a large adsorbed molecule, far too high. The methods' agreement is therefore also counted without it."], "members": [{"member": "Ge, at an adatom and the nearest rest atom (bare Ge and bare Ge)", "r²SCAN+rVV10": -1.8, "HSE06-D3(BJ)": -2.01, "rev-vdW-DF2": -1.4, "RPBE": -0.73}, {"member": "Si, at an adatom and the nearest rest atom (bare Si and bare Si)", "r²SCAN+rVV10": -2.87, "HSE06-D3(BJ)": -3.11, "rev-vdW-DF2": -2.58, "RPBE": -1.88}], "agreement": {"margin": 0.03, "all methods but RPBE": {"on_each_member's_sign": {"agree": 2, "disagree": 0}, "on_each_pair's_order": {"agree": 1, "disagree": 0}}, "all methods": {"on_each_member's_sign": {"agree": 2, "disagree": 0}, "on_each_pair's_order": {"agree": 1, "disagree": 0}}, "HSE06-D3(BJ) against r²SCAN+rVV10": {"on_each_member's_sign": {"agree": 2, "disagree": 0}, "on_each_pair's_order": {"agree": 1, "disagree": 0}, "mean_difference": -0.225, "mean_absolute_difference_as_percent_of_the_mean_size": 9.6, "mean_absolute_difference_in_changes_between_members_as_percent_of_their_mean_size": 2.8}, "rev-vdW-DF2 against r²SCAN+rVV10": {"on_each_member's_sign": {"agree": 2, "disagree": 0}, "on_each_pair's_order": {"agree": 1, "disagree": 0}, "mean_difference": 0.345, "mean_absolute_difference_as_percent_of_the_mean_size": 14.8, "mean_absolute_difference_in_changes_between_members_as_percent_of_their_mean_size": 10.3}, "RPBE against r²SCAN+rVV10": {"on_each_member's_sign": {"agree": 2, "disagree": 0}, "on_each_pair's_order": {"agree": 1, "disagree": 0}, "mean_difference": 1.03, "mean_absolute_difference_as_percent_of_the_mean_size": 44.1, "mean_absolute_difference_in_changes_between_members_as_percent_of_their_mean_size": 7.5}}}]}